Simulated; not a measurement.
{"material": "amorphous SiO₂/largely crystalline HfO₂ with an oxide layer of 75% Ta and 25% Sn", "family": "dipole layers between amorphous silica and largely crystalline hafnia", "design": {"dopant": "Ta", "codopant": "Sn", "share": 25}, "added_cations_1e14_per_cm2": {"Sn": 1.81, "Ta": 5.44}, "method": "Learned potentials made this structure. NEP89 quenched the two films, and PET-MAD relaxed them, and then, with every mass set to 25 u, melted the middle of the stack at 5000 K, held it at 3200 K for 4.5 ps, cooled it to 1400 K in 9 ps and then to 100 K, and relaxed it. r²SCAN at 500 eV (PAW, Γ point, dipole correction) then relaxed it for up to 12 steps, towards 0.12 eV/Å. Atoms tagged 0 stayed where the potentials put them, and those tagged 2 moved as one body. The undoped stacks' and crystalline oxides' values were calculated beforehand in the DFT code, with the same PAW files. A threshold shift is the vacuum step of a blank, which is the same stack with a layer of HfO₂, less this stack's.", "check_against_measurements": "This method missed its check: for six elements, differences between mean shifts were 0.32 V off, where 0.25 was allowed and predicting no change gives 0.44. That supports a large change's direction, and not its size. The other quantities are unchecked. No measured shift was compared for Sn.", "limits": "There is no silicon channel, gate metal or fixed charge, and the layer was put at the interface by hand. The potentials have no explicit long-range electrostatics. PET-MAD's energies favour large dipoles more than r²SCAN's do, so it probably exaggerates differences between layers. The slab's free faces can set its gap. The melt's height is fixed by an assumed volume for each oxide, which the added thickness mostly repeats.", "note": "This is one small glass. Its step scatters from glass to glass by 0.6 to 1.2 V, depending on the layer, so only the mean of many is a prediction. A state's shares are as the DFT code divides it among the atoms, and another division would give other shares.", "zero_of_the_shifts": "The blank only adds HfO₂ to HfO₂, which should shift nothing, yet its vacuum step lies 0.26 ± 0.05 V from that of the stack with no layer, for an unknown cause. So the zero of these shifts is unsure by about that much, and those from the blank were mostly more negative than the measured ones. This layer's mean shift is negative from the blank and positive from the stack with no layer, so the calculation doesn't show which way it moves a threshold.", "threshold_shift_of_all_cells_V": {"mean": -0.155, "standard_error": 0.073, "cells": 118, "mean_from_the_stack_with_no_layer": 0.145}, "r2SCAN": {"vacuum_step_hafnia_less_silica_eV": -0.872, "slab_gap_eV": 3.235, "highest_filled_state_shares": {"Si": 0.0, "O": 0.95, "Hf": 0.05, "Ta": 0.0, "Sn": 0.0}, "lowest_empty_state_shares": {"Si": 0.07, "O": 0.55, "Hf": 0.02, "Ta": 0.06, "Sn": 0.31}, "threshold_shift_V": -0.636, "largest_force_left_eV_per_angstrom": 0.07, "dopants": {"Sn": {"effective_coordination_number": 4.41, "oxygen_bond_angstrom": 2.006, "share_of_its_oxygens_on_Si": 0.9, "share_of_its_oxygens_on_Hf": 0.2}, "Ta": {"effective_coordination_number": 4.61, "oxygen_bond_angstrom": 1.909, "share_of_its_oxygens_on_Si": 0.08, "share_of_its_oxygens_on_Hf": 0.88}}, "Si_O_Si_bridges": 41, "oxygens_on_one_Si": 14, "O_O_bonds": 0}, "structure_from_the_learned_potentials": {"cell_angstrom": [10.5, 10.5, 30.0], "elements": "Si O O O O O O Si O Si O O Si O Si Si O O O O O O O Si O Si Si Si O Si O O Si O Si O O O Si Si O O O O O O Si Si O O O O O O Si Si O O O O O Si Si O O O O Si O Si O Si O Hf Hf O Hf Hf Hf O O Hf Hf O O Hf Hf O Hf O O O O O O O Hf O Hf Hf O O O Hf O O O O O O Hf O O Hf O O O Hf O O O Hf O O O Hf O Hf O O O O O O O Hf Hf O Hf Hf O O O O O Ta O O O O Ta Ta O Sn Ta O O O O O Ta Ta O O O O O O O O Sn", "tags": "000101010101000101100110101010011100000101101001111000110010110010111110122221212221221211212122211112212211221111111222222112211121212112212111111111111111111111111111111", "positions_angstrom": [[4.192, 7.309, 6.419], [10.113, 2.678, 7.095], [5.676, 0.878, 5.297], [4.667, 1.777, 10.861], [7.445, 2.252, 6.802], [3.746, 7.082, 15.0], [2.158, 2.069, 6.574], [5.62, 8.758, 11.766], [2.629, 6.923, 6.192], [1.511, 2.307, 12.944], [1.363, 6.406, 8.52], [2.449, 6.847, 11.017], [7.486, 5.762, 8.753], [6.693, 7.176, 8.64], [5.198, 10.013, 6.116], [8.447, 0.309, 9.916], [8.448, 8.192, 6.552], [7.782, 5.344, 10.305], [10.354, 8.934, 12.701], [10.499, 6.681, 6.152], [5.989, 3.708, 5.429], [3.105, 4.34, 10.592], [0.087, 7.867, 10.332], [3.377, 1.341, 7.369], [9.809, 10.488, 10.721], [1.363, 6.176, 6.892], [9.252, 3.36, 13.782], [5.959, 2.256, 6.179], [4.624, 7.865, 12.644], [1.162, 3.162, 7.255], [6.44, 9.789, 7.137], [9.085, 6.408, 12.588], [1.071, 6.63, 10.086], [7.167, 0.67, 10.814], [8.837, 1.728, 7.4], [5.156, 6.067, 6.06], [8.263, 9.516, 8.956], [6.666, 4.734, 7.799], [5.213, 7.354, 9.257], [10.056, 6.218, 13.942], [4.788, 8.552, 5.513], [6.364, 1.929, 12.993], [4.877, 6.099, 10.218], [4.737, 2.256, 7.279], [5.215, 10.242, 12.257], [1.644, 3.34, 8.811], [6.424, 5.077, 6.205], [5.878, 1.116, 11.685], [7.189, 8.383, 11.907], [6.276, 0.706, 15.408], [2.374, 3.212, 14.001], [8.926, 6.031, 8.07], [8.643, 1.626, 9.007], [3.774, 10.405, 6.785], [7.243, 1.267, 14.2], [7.986, 5.291, 11.922], [4.245, 7.67, 8.017], [7.83, 5.786, 5.705], [5.196, 8.677, 10.197], [1.404, 4.589, 6.569], [1.848, 9.636, 10.923], [0.288, 9.276, 11.18], [8.938, 6.659, 6.559], [8.978, 0.225, 6.787], [2.381, 0.986, 12.729], [2.813, 1.052, 8.866], [0.557, 5.138, 10.558], [1.589, 3.908, 10.29], [1.322, 2.691, 11.327], [3.665, 5.701, 11.218], [8.658, 3.856, 12.343], [8.029, 9.513, 7.345], [5.716, 7.405, 20.077], [9.552, 1.477, 24.276], [4.304, 9.31, 23.175], [0.806, 7.871, 24.7], [6.053, 1.475, 24.277], [6.087, 5.44, 20.495], [9.552, 6.726, 24.275], [8.025, 1.388, 20.811], [2.554, 8.194, 22.883], [7.802, 9.313, 23.178], [2.554, 6.723, 24.272], [5.552, 5.084, 18.623], [0.8, 5.43, 24.642], [0.803, 4.06, 23.174], [9.363, 3.032, 20.593], [7.798, 5.433, 24.649], [7.496, 8.114, 19.28], [7.949, 9.098, 21.026], [7.804, 2.625, 24.702], [2.416, 1.125, 16.188], [6.054, 2.946, 22.887], [4.112, 3.004, 16.778], [7.804, 7.874, 24.703], [4.302, 7.871, 24.701], [7.802, 4.063, 23.177], [8.285, 7.216, 17.485], [2.684, 0.252, 20.566], [9.469, 10.297, 20.509], [4.268, 1.609, 20.844], [2.553, 2.943, 22.882], [4.301, 2.622, 24.701], [4.452, 8.776, 18.935], [7.798, 0.184, 24.651], [9.541, 0.224, 22.692], [4.339, 9.502, 16.552], [1.517, 8.01, 16.71], [0.806, 2.622, 24.7], [2.549, 0.219, 22.69], [2.618, 3.687, 20.352], [6.177, 8.508, 17.744], [3.961, 9.295, 20.866], [5.381, 6.22, 14.141], [2.23, 1.99, 19.37], [9.797, 4.183, 19.11], [2.141, 4.99, 18.989], [0.804, 9.31, 23.174], [9.552, 8.198, 22.887], [6.048, 0.223, 22.691], [0.8, 0.181, 24.644], [4.303, 4.061, 23.174], [2.55, 5.469, 22.69], [6.208, 2.422, 18.85], [0.898, 3.009, 16.896], [6.053, 6.723, 24.276], [6.047, 5.472, 22.689], [9.874, 8.414, 16.931], [4.397, 4.347, 21.025], [8.224, 9.529, 16.304], [4.304, 0.18, 24.646], [8.188, 2.516, 14.669], [6.054, 8.196, 22.888], [7.649, 4.032, 21.047], [9.541, 5.473, 22.69], [0.987, 1.331, 17.906], [5.912, 3.862, 17.219], [9.553, 2.947, 22.887], [2.553, 1.474, 24.274], [2.727, 7.563, 13.477], [4.303, 5.429, 24.645], [6.021, 10.24, 19.46], [9.375, 9.076, 18.86], [0.786, 3.573, 21.141], [5.685, 4.929, 15.536], [6.406, 9.359, 16.032], [6.555, 8.057, 14.676], [6.651, 5.572, 12.731], [2.318, 9.306, 14.437], [8.11, 0.016, 13.68], [2.512, 3.146, 15.892], [2.066, 6.22, 17.553], [2.454, 5.068, 16.166], [8.49, 8.614, 13.376], [6.098, 1.347, 20.319], [2.715, 10.029, 18.595], [0.462, 10.199, 16.868], [3.469, 7.193, 18.275], [7.989, 6.18, 19.711], [1.103, 6.412, 13.672], [8.883, 5.464, 18.117], [2.49, 9.684, 16.216], [7.914, 4.293, 17.112], [0.006, 2.353, 13.535], [10.068, 1.42, 19.355], [9.724, 4.738, 14.549], [0.854, 9.84, 20.996], [0.078, 6.316, 17.574], [3.835, 5.572, 12.81], [9.469, 7.487, 14.868], [2.927, 0.799, 10.8]]}, "structure_after_r2SCAN": {"cell_angstrom": [10.5, 10.5, 30.0], "elements": "Si O O O O O O Si O Si O O Si O Si Si O O O O O O O Si O Si Si Si O Si O O Si O Si O O O Si Si O O O O O O Si Si O O O O O O Si Si O O O O O Si Si O O O O Si O Si O Si O Hf Hf O Hf Hf Hf O O Hf Hf O O Hf Hf O Hf O O O O O O O Hf O Hf Hf O O O Hf O O O O O O Hf O O Hf O O O Hf O O O Hf O O O Hf O Hf O O O O O O O Hf Hf O Hf Hf O O O O O Ta O O O O Ta Ta O Sn Ta O O O O O Ta Ta O O O O O O O O Sn", "tags": "000101010101000101100110101010011100000101101001111000110010110010111110122221212221221211212122211112212211221111111222222112211121212112212111111111111111111111111111111", "positions_angstrom": [[4.192, 7.309, 6.419], [10.113, 2.678, 7.095], [5.676, 0.878, 5.297], [4.644, 1.595, 10.899], [7.445, 2.252, 6.802], [3.793, 6.946, 14.973], [2.158, 2.069, 6.574], [5.644, 8.657, 11.773], [2.629, 6.923, 6.192], [1.498, 2.176, 12.887], [1.363, 6.406, 8.52], [2.455, 6.78, 11.014], [7.486, 5.762, 8.753], [6.693, 7.176, 8.64], [5.198, 10.013, 6.116], [8.456, 0.305, 9.918], [8.448, 8.192, 6.552], [7.789, 5.276, 10.274], [10.319, 8.87, 12.668], [10.499, 6.681, 6.152], [5.989, 3.708, 5.429], [3.124, 4.28, 10.58], [0.047, 7.783, 10.333], [3.377, 1.341, 7.369], [9.826, 10.459, 10.702], [1.363, 6.176, 6.892], [9.256, 3.25, 13.734], [5.959, 2.256, 6.179], [4.626, 7.741, 12.592], [1.162, 3.162, 7.255], [6.44, 9.789, 7.137], [9.098, 6.29, 12.528], [1.069, 6.577, 10.09], [7.184, 0.639, 10.836], [8.837, 1.728, 7.4], [5.156, 6.067, 6.06], [8.263, 9.516, 8.956], [6.666, 4.734, 7.799], [5.213, 7.354, 9.257], [10.065, 6.102, 13.873], [4.788, 8.552, 5.513], [6.338, 1.855, 13.025], [4.876, 6.076, 10.184], [4.737, 2.256, 7.279], [5.323, 10.12, 12.365], [1.644, 3.34, 8.811], [6.424, 5.077, 6.205], [5.887, 1.005, 11.729], [7.21, 8.256, 11.844], [6.319, 0.62, 15.432], [2.415, 3.055, 13.903], [8.926, 6.031, 8.07], [8.643, 1.626, 9.007], [3.774, 10.405, 6.785], [7.249, 1.166, 14.196], [8.001, 5.181, 11.882], [4.245, 7.67, 8.017], [7.83, 5.786, 5.705], [5.18, 8.671, 10.206], [1.404, 4.589, 6.569], [1.82, 9.52, 10.821], [0.258, 9.203, 11.15], [8.938, 6.659, 6.559], [8.978, 0.225, 6.787], [2.295, 0.813, 12.666], [2.813, 1.052, 8.866], [0.571, 5.084, 10.566], [1.604, 3.858, 10.297], [1.34, 2.609, 11.29], [3.688, 5.642, 11.198], [8.661, 3.735, 12.292], [8.029, 9.513, 7.345], [5.703, 7.148, 19.915], [9.532, 1.196, 24.123], [4.284, 9.029, 23.022], [0.786, 7.59, 24.546], [6.033, 1.194, 24.123], [6.069, 5.187, 20.358], [9.532, 6.445, 24.122], [8.008, 1.134, 20.688], [2.534, 7.913, 22.729], [7.782, 9.032, 23.025], [2.534, 6.442, 24.119], [5.561, 4.788, 18.488], [0.78, 5.15, 24.488], [0.783, 3.779, 23.02], [9.339, 2.802, 20.443], [7.778, 5.152, 24.495], [7.477, 7.875, 19.142], [7.942, 8.841, 20.887], [7.784, 2.344, 24.549], [2.401, 0.949, 16.087], [6.034, 2.665, 22.734], [4.124, 2.794, 16.675], [7.785, 7.593, 24.55], [4.283, 7.59, 24.548], [7.782, 3.782, 23.023], [8.276, 6.996, 17.344], [2.666, 0.003, 20.432], [9.456, 10.053, 20.383], [4.272, 1.334, 20.704], [2.534, 2.662, 22.728], [4.281, 2.341, 24.548], [4.448, 8.548, 18.799], [7.778, -0.097, 24.498], [9.521, -0.057, 22.538], [4.353, 9.383, 16.476], [1.515, 7.808, 16.589], [0.786, 2.341, 24.547], [2.529, -0.062, 22.537], [2.587, 3.476, 20.223], [6.159, 8.249, 17.587], [3.941, 9.042, 20.722], [5.413, 6.06, 14.124], [2.202, 1.76, 19.264], [9.77, 3.942, 18.96], [2.144, 4.767, 18.85], [0.784, 9.029, 23.021], [9.532, 7.917, 22.734], [6.029, -0.058, 22.538], [0.78, -0.1, 24.49], [4.283, 3.78, 23.021], [2.53, 5.188, 22.536], [6.218, 2.131, 18.706], [0.909, 2.844, 16.794], [6.034, 6.442, 24.122], [6.027, 5.191, 22.536], [9.887, 8.21, 16.847], [4.382, 4.093, 20.876], [8.228, 9.36, 16.253], [4.284, -0.101, 24.493], [8.219, 2.4, 14.642], [6.034, 7.915, 22.734], [7.613, 3.775, 20.884], [9.521, 5.192, 22.537], [0.948, 1.166, 17.786], [5.954, 3.577, 17.1], [9.533, 2.666, 22.734], [2.534, 1.193, 24.12], [2.756, 7.42, 13.459], [4.283, 5.148, 24.492], [6.046, 9.958, 19.334], [9.379, 8.83, 18.749], [0.751, 3.356, 20.986], [5.699, 4.724, 15.46], [6.413, 9.222, 15.961], [6.604, 7.928, 14.582], [6.667, 5.453, 12.689], [2.341, 9.17, 14.359], [8.09, -0.088, 13.641], [2.533, 2.96, 15.796], [2.062, 6.015, 17.426], [2.472, 4.885, 16.031], [8.468, 8.506, 13.341], [6.096, 1.075, 20.197], [2.7, 9.789, 18.464], [0.466, 10.005, 16.763], [3.475, 6.972, 18.129], [7.979, 5.944, 19.578], [1.11, 6.294, 13.602], [8.868, 5.247, 17.984], [2.486, 9.511, 16.158], [7.937, 4.06, 16.964], [0.004, 2.239, 13.489], [10.045, 1.187, 19.237], [9.735, 4.626, 14.491], [0.841, 9.586, 20.844], [0.077, 6.12, 17.492], [3.869, 5.453, 12.781], [9.479, 7.367, 14.793], [2.9, 0.675, 10.765]]}, "run_times": ["melt and quench of 2 cells with the learned potential PET-MAD, 64 runs (171 atoms): 2,475 to 5,397 s each on 4 vCPUs (AMD EPYC, Intel Xeon).", "r²SCAN relaxation, 128 runs (171 atoms): 139 to 2,448 s each on 16 vCPUs (AMD EPYC, Intel Xeon).", "HSE06 single point, 4 runs (171 atoms): 484 to 1,053 s each on 16 vCPUs (AMD EPYC, Intel Xeon)."]}